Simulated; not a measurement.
{"formula": "TlSe", "space_group": "I4/mcm", "property": "band gap under pressure", "method": {"name": "r²SCAN+rVV10, from cells of slightly less and more volume with the shape and atoms relaxed, at 0 K", "program": "dft", "known_error": "In our tests of r²SCAN on nine mostly stiff crystals without moments, the gap's dE/d ln V was on average 1.0 eV from the measured one and its dE/dP 7 meV per GPa, though a soft crystal's error per GPa can be many times that."}, "notes": ["The slopes leave out spin–orbit coupling, which can change them."], "caution": "The crystal's structure or ground state is in some doubt; see the notes after the results.", "structure": {"cell": {"a": 8.022, "c": 7.028}, "sites": [["Tl", "4a", 0, 0, 0.25], ["Tl", "4b", 0, 0.5, 0.25], ["Se", "8h", 0.1802, 0.6802, 0]], "relaxed_in": "r²SCAN+rVV10", "starting_structure": "a measured one from the Crystallography Open Database"}, "values": {"gap_slope_with_pressure_meV_per_GPa": -181, "gap_slope_with_log_volume_eV": 5.47, "least_direct_gap_slope_with_log_volume_eV": 3.58, "hydrostatic_bulk_modulus_GPa": 30.3}, "measured": ["Measured: bulk modulus 26.8 GPa (TlSe type (TlSe I), polycrystal, 298 K, high-pressure X-ray diffraction).", "Measured: pressure slope of the gap -185 meV/GPa (TlSe type, indirect).", "Measured: pressure slope of the gap -200 meV/GPa (TlSe type, single crystal, indirect gap, optical absorption)."], "ground_state": {"method": "r²SCAN+rVV10", "program": "dft", "energy_above_hull_meV_per_atom": 0, "band_gap_eV": 0.14, "band_gap_with_spin_orbit_eV": 0.11, "magnetic_order": "none"}, "notes_on_the_results": {"notes": ["With 1% less and more volume (steps of 0.01 in ln V), and the shape and atoms relaxed, the pressure changes by +0.31 and −0.29 GPa, which is a bulk modulus of 30.3 GPa. Each 1% of volume changes a by 0.40% and c by 0.20%.", "The r²SCAN+rVV10 gap changes by −55 meV when squeezed and by +54 meV when stretched, so dE/d ln V is 5.47 eV and dE/dP is −180.8 meV per GPa.", "The least direct gap changes by −36 meV when squeezed and by +36 meV when stretched, so its dE/d ln V is 3.58 eV and its dE/dP is −118.4 meV per GPa.", "The remaining notes are on the crystal's structure and ground state.", "Learned potentials relaxed some other structures of this formula and put them higher, and DFT didn't calculate them, so one may still be lower.", "In r²SCAN+rVV10, a gap as narrow as this crystal's is often half the real one, or less."]}, "run_times": {"this_property": ["r²SCAN+rVV10 relaxation in a fixed cell, 5 runs (8 atoms, 192 k-points): from 6 s (1 step) to 10 s (3 steps) on 16 vCPUs (AMD EPYC), summing to 39 s.", "r²SCAN+rVV10 single point with band energies, 3 runs (8 atoms, 5×5×5 k-mesh, bands at 62 k-points): 14 to 16 s each on 4 vCPUs (AMD EPYC), summing to 45 s.", "Together these used 13 vCPU-minutes."]}}